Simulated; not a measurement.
{"formula": "MoTe2", "space_group": "P-6m2", "property": "band gap under pressure", "method": {"name": "r²SCAN+rVV10, from cells of slightly less and more volume with the shape and atoms relaxed, at 0 K", "program": "dft", "known_error": "In our tests of r²SCAN on nine mostly stiff crystals without moments, the gap's dE/d ln V was on average 1.0 eV from the measured one and its dE/dP 7 meV per GPa, though a soft crystal's error per GPa can be many times that."}, "notes": ["Its molecules, chains or layers are only weakly bound to one another, so the modulus, and any slope per GPa, is rough.", "The slopes leave out spin–orbit coupling, which can change them.", "The remaining notes are on the crystal's structure and ground state.", "Without spin–orbit coupling, a narrow gap in r²SCAN+rVV10 of a compound of Sb, Te, Hg or Tl can be too wide as well as too narrow."], "caution": "Some of these results are doubtful; see the notes after them.", "values": {"gap_slope_with_pressure_meV_per_GPa": null, "gap_slope_with_log_volume_eV": null, "least_direct_gap_slope_with_log_volume_eV": 0.0, "hydrostatic_bulk_modulus_GPa": 30.0}, "measured": ["Measured on MoTe2 (P63/mmc): bulk modulus 39.4 GPa (by x-ray diffraction under pressure, on a powder).", "Measured on MoTe2 (P63/mmc): bulk modulus 39.41 GPa (powder, synchrotron X-ray diffraction in a diamond anvil cell)."], "structure": {"cell": {"a": 3.547, "c": 28.715}, "sites": [["Mo", "1a", 0, 0, 0], ["Mo", "1d", "1/3", "2/3", 0.5], ["Mo", "2g", 0, 0, 0.2523], ["Te", "2g", 0, 0, 0.4376], ["Te", "2h", "1/3", "2/3", 0.0624], ["Te", "2i", "2/3", "1/3", 0.1899], ["Te", "2i", "2/3", "1/3", 0.3147]], "relaxed_in": "r²SCAN+rVV10", "starting_structure": "a calculated one from the Open Quantum Materials Database"}, "ground_state": {"method": "r²SCAN+rVV10", "program": "dft", "energy_above_hull_meV_per_atom": 8, "band_gap_eV": 0.94, "band_gap_with_spin_orbit_eV": 0.92, "magnetic_order": "none"}, "notes_on_the_results": {"notes": ["With 2% less and more volume (steps of 0.02 in ln V), and the shape and atoms relaxed, the pressure changes by +0.67 and −0.53 GPa, which is a bulk modulus of 30.0 GPa. Each 1% of volume changes a by 0.12% and c by 0.76%.", "The r²SCAN+rVV10 gap changes by −71 meV when squeezed and by +63 meV when stretched. Those make no single slope, as the bottom of the conduction bands moves to another k-point when stretched. The squeezed side alone gives a dE/d ln V of 3.56 eV and the stretched side 3.15, and neither counts as a result.", "The least direct gap changes by −2 meV when squeezed and by −1 meV when stretched, so its dE/d ln V is 0.00 eV and its dE/dP is −0.1 meV per GPa. The two sides differ, so that slope is rough.", "A slope of under 1 eV in the volume is within the method's error, so even its sign is unsure.", "The remaining notes are on the crystal's structure and ground state.", "The crystal lies 8 meV per atom above another structure of this formula, a measured one (COD 9009147) in space group P6_3/mmc."]}, "run_times": {"this_property": ["r²SCAN+rVV10 relaxation in a fixed cell, 5 runs (12 atoms, 242 k-points): from 17 s (1 step) to 47 s (4 steps) on 16 vCPUs, summing to 2.5 min.", "r²SCAN+rVV10 single point with band energies, 3 runs (12 atoms, bands at 22 k-points): from 23 s (49 k-points) to 35 s (162 k-points) on 4 vCPUs (AMD EPYC), summing to 91 s.", "Together these used 46 vCPU-minutes."]}}